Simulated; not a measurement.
{"formula": "MnAu3Zn", "space_group": "P2_1/m", "property": "orbital make-up of the electronic states", "method": {"name": "r²SCAN, with Löwdin's projections of the states", "program": "our DFT code", "known_error": "In our tests on 61 crystals, our DFT code and VASP agreed within 0.05 eV on a centre and 1 point on a share nine times in ten, but another choice of orbitals often changes a share by 10 to 60% of itself, and typically moves a centre by 0.1 eV, or by 0.3 for an early metal's d and 0.7 for a metal's p."}, "notes": ["Our DFT code projects the states on free atoms' orbitals, made orthogonal by Löwdin's method, and our own script averages over energy, so counts and shares are approximate.", "A shell's centre is the mean energy of the middle 80% of its filled states, over all its element's atoms, and its marks are the means around their 10% and 90% points. Its count includes its share of the bonds, so a formally empty shell has one too.", "In our tests against measurement (in arXiv:1505.05245 and arXiv:2007.11150), r²SCAN put the d states of Zn and Cd 1.6 to 3.2 eV too high.", "Energies are from the Fermi level, and states are counted down to −12 eV, or −17 for Zn 3d. A shell may have gaps between its marks, so its centre is a mean and needn't be a level. Weight in a distant band can pull a mark far out, and the centre too.", "Densities of states are of both spins, and are converged to about 5%, except beside narrow peaks and in dips. Those at the Fermi level are averaged over about 0.1 eV, so beside a steep edge they take in its tail.", "These states are calculated without spin–orbit coupling, which would split Au 5d.", "The remaining notes are on the crystal's structure and ground state.", "r²SCAN can give a metal moments that are too large, or that the real one lacks, and can choose the wrong order."], "caution": "Some of these results are doubtful; see the notes after them.", "structure": {"cell": {"a": 4.737, "b": 4.713, "c": 7.703, "beta": 107.96}, "sites": [["Mn", "2e", 0.1229, 0.25, 0.2987], ["Au", "2e", 0.5294, 0.25, 0.113], ["Au", "2e", 0.7244, 0.25, 0.5001], ["Au", "2e", 0.9168, 0.25, 0.889], ["Zn", "2e", 0.3219, 0.25, 0.7038]], "relaxed_in": "r²SCAN", "starting_structure": "a calculated one from the Alexandria database"}, "values": {"filled_shells": {"Mn 3d": {"electrons_per_atom": 5.5, "centre_eV": -3.48, "lower_mark_eV": -5.7, "upper_mark_eV": -1.8}, "Au 5d": {"electrons_per_atom": 9.7, "centre_eV": -4.91, "lower_mark_eV": -6.7, "upper_mark_eV": -3.1}, "Zn 3d": {"electrons_per_atom": 10.0, "centre_eV": -7.71, "lower_mark_eV": -7.9, "upper_mark_eV": -6.6}}, "states_at_the_fermi_level_per_eV_per_atom": 0.27, "mean_states_per_eV_per_atom_in_ranges_from_the_fermi_level": {"−1.5 to 0 eV": 0.31, "−0.3 to 0 eV": 0.28, "0 to 0.3 eV": 0.27, "0 to 1.5 eV": 0.33}, "shares_at_the_fermi_level_percent": {"Mn 3d": 22, "Au 5d": 12, "the rest": 66}, "states_at_the_fermi_level_per_eV_per_atom_of_its_element": {"Mn 3d": 0.3, "Au 5d": 0.054, "Zn 3d": 0.005}}, "ground_state": {"method": "r²SCAN", "program": "our DFT code", "energy_above_hull_meV_per_atom": 21, "magnetic_order": "antiferromagnetic"}, "notes_on_the_results": {"notes": ["Within 1.5 eV of the Fermi level the density of states, per eV and atom and averaged over about 0.1 eV, is highest (0.50) at the upper end of that range. Within 1.5 eV of the Fermi level it is lowest (0.26) at −0.35 eV.", "The rest of the states lies in shells that aren't named, such as most elements' outer s, or in no orbital, as between the atoms. At the Fermi level it is so large that the named shells are a poor description. Most metals' empty p shells aren't projected on, so their neighbours' counts and shares take in part of that weight.", "The remaining notes are on the crystal's structure and ground state.", "Against the structure on which the magnetic orders were first compared, the lowest one's relaxation strains the crystal by up to 1.2% and shifts atoms by up to 0.12 Å."]}, "run_times": {"this_property": ["Our DFT code, r²SCAN single point with density of states (10 atoms, 320 k-points, 1,890-point k-mesh for the density of states, spin-polarised): 2.8 min on 16 vCPUs (AMD EPYC)."]}}